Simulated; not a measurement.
{"subject": "Diffusion of one Fe adatom at an A step (with a square microfacet) of Pt(111)", "series": ["Adatoms at an A step (with a square microfacet) of Pt(111), in which the adatom changes", "Fe adatoms at an A step (with a square microfacet) of metals' close-packed faces, in which the substrate's metal changes"], "substrate": "The cell has Pt₈₀ and one adatom, in 11.08 × 11.42 Å at 90°, and is 24.5 Å high. It was cut from the fcc crystal (a = 3.918 Å in PBEsol), with close-packed rows along x, and its lowest 40 atoms are held. The slab is the vicinal (3 2 2) face, whose straight steps have no kinks and lie only four or five rows apart. The clean slab was relaxed in each semilocal method, also from one random shake, which found nothing lower by over 0.02 eV. No other reconstruction was tried, whatever the real face does.", "method": {"PBEsol": "Plane-wave PAW in the DFT code, with a cutoff of 420 eV (the middle of a smooth one), 3 × 3 k-points centred on Γ, Gaussian smearing of 0.15 eV extrapolated to zero, and a dipole correction. Spin is collinear, with a free moment. Each site and saddle is converged to 0.03 eV/Å on DFT's own forces, and each saddle's DFT curvature along its path is negative or nearly zero, unless a doubt says otherwise. Forces had an SCF tolerance of 1e-6 eV an atom, which is looser than the default. Each energy had the default, and the program's search for lower electronic states. In a magnetic slab that search keeps the order of the slab's moments.", "r²SCAN+rVV10": "Converged in the same way at its own lattice constant (+0.2%), with a cutoff of 570 eV. Its points began at PBEsol's, and it had no search of its own for other sites or paths.", "RPBE": "Converged in the same way at its own lattice constant (+1.9%), with a cutoff of 420 eV. Its points began at PBEsol's, and it had no search of its own for other sites or paths.", "search": "The learned potential PET-OMat-S v1.0.0, corrected to this case's 57 PBEsol points, proposed the structures. From 19 unlike places it found 6 sites and traced 3 paths between sites, and 3 exchanges with one surface atom, of which DFT followed the lowest if it came within about 0.6 eV of the hops. Every energy here is DFT's, but which sites a saddle joins, and the stability of each point in other directions, rest on that corrected potential.", "left_out": "The energies have no zero-point or thermal part, and no spin–orbit coupling. The cell is neutral, and the surface has no defects but those named."}, "known_errors": ["Against 5 measured barriers along steps, r²SCAN+rVV10's median error is 35% (0.27 eV), and against 10 measured Ehrlich–Schwoebel barriers it is 0.15 eV (120% of their mean size), with 0.68 eV the worst. PBEsol's are 39% and 136%, and RPBE's 30% and 98%. Always guessing the median measured value would err by 18% and 0.05 eV (44%), so both miss our marks. It was noticed afterwards that one measured descent probably counts from a trap at the step's brink. Counted so, r²SCAN+rVV10's median error falls to 0.10 eV (85%), which still misses. Real steps have kinks, at which descent can be easier. On flat faces, mostly of metals, r²SCAN+rVV10's barriers have a median error of 26% against 87 measurements, which misses our mark of 20%.", "Against 26 measured adsorption energies of metal atoms, nearly all on metals, r²SCAN+rVV10's median error is 26% (0.53 eV; always guessing the measured median gives 15%), and it binds too strongly in 21. That misses our mark of 10%.", "A harder search from other starts, begun on another potential, was made for 7 random cases of this sort (1 slower one had not ended, and may do worse). It changed none of 27 barriers by over 0.03 eV, and 1 more had a value in only one of the searches. Rearranged structures are only met by chance, and it met one over 0.1 eV below the usual search's lowest in none of those cases.", "In 4 random cases at steps, one more layer with a finer k-mesh and more vacuum changed barriers by a mean of 0.02 eV (4% of their mean size) and at most 0.05 eV, and adsorption energies by a mean of 0.01 eV (1% or less of their mean size) and at most 0.01 eV. It changed one case's Ehrlich–Schwoebel barriers by more, from +0.09 to -0.06 eV by a hop, and from -0.07 to -0.16 by exchange. Wider terraces weren't tried. "], "meanings": "An adsorption energy is from the clean slab and the free atom, and is negative where the atom binds. The terrace's hop runs along the step, between the first and second rows behind the edge's own. A barrier for descending counts from the lowest site at the brink, or from the terrace's if the brink has none. An Ehrlich–Schwoebel barrier is the descent's saddle less that of the terrace's hop. In an exchange the adatom takes the place of an atom of the edge, and pushes it out to the step's foot. Exchange on the terrace and along the foot isn't covered, though on some (100) faces it is the terrace's easier move.", "doubts": ["Some of these results are doubtful; see the notes after them."], "energies_eV": {"barrier for hopping on the terrace": {"PBEsol": 0.218, "r²SCAN+rVV10": 0.22, "RPBE": 0.196}, "barrier for hopping along the step's foot": {"PBEsol": 0.862, "r²SCAN+rVV10": 0.792, "RPBE": 0.748}, "barrier for descending by a hop": {"PBEsol": 0.568, "r²SCAN+rVV10": 0.591, "RPBE": 0.491}, "Ehrlich–Schwoebel barrier, by a hop": {"PBEsol": 0.242, "r²SCAN+rVV10": 0.347, "RPBE": 0.211}, "barrier for descending by exchange": {"PBEsol": 0.374, "r²SCAN+rVV10": 0.343, "RPBE": 0.288}, "Ehrlich–Schwoebel barrier, by exchange": {"PBEsol": 0.048, "r²SCAN+rVV10": 0.099, "RPBE": 0.008}, "energy at the step's foot, from the terrace": {"PBEsol": -1.097, "RPBE": -0.899}, "adsorption energy at the step's foot": {"PBEsol": -5.918, "r²SCAN+rVV10": -5.618, "RPBE": -4.668}}, "agreement_between_methods": ["The barrier for hopping along the step's foot spans 0.114 eV among these 3 methods, or 14% of their mean size.", "The adsorption energy at the step's foot spans 1.250 eV among these 3 methods, or 23% of their mean size.", "Of descent by a hop and descent by exchange, descent by exchange is lower in PBEsol, r²SCAN+rVV10 and RPBE.", "They agree on the sign of each energy that more than one of them gives."], "rates_per_second": {"about": "At 25, 100, 250 and 400 °C, for crossing one copy of that saddle from the site that its barrier counts from, by transition-state theory with no tunnelling or recrossing. Every method takes PBEsol's prefactors, which treat the adatom alone, on a held slab, as a quantum harmonic oscillator. The prefactors haven't been checked against measurements, and an error of 0.1 eV in a barrier changes a rate 49-fold at 25 °C and 5.6-fold at 400 °C.", "hopping on the terrace": {"prefactor": "3.4e12, 3.4e12, 3.3e12, 3.3e12 (from vibrations of 4.2, 4.6 and 7.7 THz at the site, and 5.9 and 7.6 THz across the saddle)", "PBEsol": "6.9e8, 3.8e9, 2.7e10, 7.8e10", "r²SCAN+rVV10": "6.4e8, 3.6e9, 2.5e10, 7.5e10", "RPBE": "1.6e9, 7.5e9, 4.3e10, 1.1e11", "fastest_over_slowest": "2.5, 2.1, 1.7, 1.5"}, "hopping along the step's foot": {"prefactor": "6.7e12, 6.6e12, 6.6e12, 6.5e12 (from vibrations of 4.6, 5.2 and 6.6 THz at the site, and 3.3 and 7.4 THz across the saddle)", "PBEsol": "1.8e-2, 1.5e1, 3.3e4, 2.3e6", "r²SCAN+rVV10": "2.7e-1, 1.3e2, 1.5e5, 7.7e6", "RPBE": "1.5e0, 5.2e2, 4.1e5, 1.6e7", "fastest_over_slowest": "85, 35, 13, 7.1"}, "descending by a hop": {"prefactor": "3.1e12, 3.1e12, 3.1e12, 3.1e12 (from vibrations of 4.1, 4.6 and 7.5 THz at the site, and 6.1 and 7.3 THz across the saddle)", "PBEsol": "7.8e2, 6.6e4, 1.0e7, 1.7e8", "r²SCAN+rVV10": "3.2e2, 3.2e4, 6.3e6, 1.2e8", "RPBE": "1.6e4, 7.3e5, 5.8e7, 6.6e8", "fastest_over_slowest": "49, 22, 9.2, 5.6"}, "descending by exchange": {"prefactor": "3.4e12, 3.4e12, 3.3e12, 3.3e12 (assumed to be that for hopping on the terrace, so these rates may be tenfold off or more)", "PBEsol": "1.6e6, 3.0e7, 8.3e8, 5.3e9", "r²SCAN+rVV10": "5.3e6, 7.8e7, 1.7e9, 9.0e9", "RPBE": "4.5e7, 4.3e8, 5.6e9, 2.3e10", "fastest_over_slowest": "28, 15, 6.7, 4.4"}}, "sites_and_saddles_in_PBEsol": {"terrace site": {"nearest_neighbours_A": "2 Pt at 2.37, 1 Pt at 2.39", "distance_beyond_the_edge's_row_A": -2.98, "height_over_the_edge's_row_A": 1.89, "most_displaced_atom_of_the_slab": "Pt, by 0.14 Å", "adatom's_Bader_charge_e": 0.72, "adatom's_Hirshfeld_moment_muB": 3.5, "cell's_moment_muB": 4.86, "change_in_the_work_function_eV": -0.63}, "saddle on the terrace": {"energy_over_the_terrace_site_eV": 0.218, "nearest_neighbours_A": "1 Pt at 2.31, 1 Pt at 2.32", "distance_beyond_the_edge's_row_A": -3.41, "height_over_the_edge's_row_A": 1.85, "most_displaced_atom_of_the_slab": "Pt, by 0.25 Å", "adatom's_Bader_charge_e": 0.72, "adatom's_Hirshfeld_moment_muB": 3.49, "cell's_moment_muB": 4.65, "change_in_the_work_function_eV": -0.6, "adatom's_rough_share_of_the_motion_along_the_path": 0.92, "atoms_around_the_adatom_A": "Fe 0.00 0.00 0.00; Pt 0.77 -1.64 -1.44; Pt -0.81 0.96 -1.95; Pt 2.00 0.80 -1.79; Pt -2.06 -1.40 -1.34; Pt 0.66 3.14 -2.35; Pt -0.74 -3.79 -1.13; Pt 3.48 -1.49 -1.46; Pt -0.71 -1.25 -3.80; Pt -3.53 0.85 -1.91"}, "site at the brink": {"energy_over_the_terrace_site_eV": -0.108, "nearest_neighbours_A": "2 Pt at 2.37, 1 Pt at 2.40", "distance_beyond_the_edge's_row_A": -0.54, "height_over_the_edge's_row_A": 1.78, "most_displaced_atom_of_the_slab": "Pt, by 0.16 Å", "adatom's_Bader_charge_e": 0.66, "adatom's_Hirshfeld_moment_muB": 3.45, "cell's_moment_muB": 4.43, "change_in_the_work_function_eV": -0.6, "atoms_around_the_adatom_A": "Fe 0.00 0.00 0.00; Pt -1.49 -0.98 -1.56; Pt 1.49 -0.98 -1.56; Pt 0.00 1.44 -1.92; Pt -2.78 1.39 -1.95; Pt 2.78 1.39 -1.95; Pt 0.00 -0.84 -3.84"}, "saddle of the descent by a hop": {"energy_over_the_terrace_site_eV": 0.46, "nearest_neighbours_A": "2 Pt at 2.29", "distance_beyond_the_edge's_row_A": 0.92, "height_over_the_edge's_row_A": 1.54, "most_displaced_atom_of_the_slab": "Pt, by 0.19 Å", "adatom's_Bader_charge_e": 0.64, "adatom's_Hirshfeld_moment_muB": 3.54, "cell's_moment_muB": 4.31, "change_in_the_work_function_eV": -0.68, "adatom's_rough_share_of_the_motion_along_the_path": 0.95, "atoms_around_the_adatom_A": "Fe 0.00 0.00 0.00; Pt -1.54 0.52 -1.62; Pt 1.54 0.52 -1.62; Pt 0.00 2.80 -2.01; Pt -1.39 -1.69 -3.23; Pt 1.39 -1.69 -3.23; Pt 0.00 0.62 -3.88"}, "saddle of the descent by exchange": {"energy_over_the_terrace_site_eV": 0.266, "nearest_neighbours_A": "1 Pt at 2.28, 1 Pt at 2.35, 1 Pt at 2.51, 1 Pt at 2.74", "distance_beyond_the_edge's_row_A": -0.52, "height_over_the_edge's_row_A": 1.24, "most_displaced_atom_of_the_slab": "Pt, by 1.18 Å, with its neighbours 1 Fe at 2.28, 1 Pt at 2.52, 1 Pt at 2.54, 1 Pt at 2.69 Å", "adatom's_Bader_charge_e": 0.69, "adatom's_Hirshfeld_moment_muB": 3.35, "cell's_moment_muB": 4.0, "change_in_the_work_function_eV": -0.36, "adatom's_rough_share_of_the_motion_along_the_path": 0.43, "atoms_around_the_adatom_A": "Fe 0.00 0.00 0.00; Pt 1.27 -1.68 -0.89; Pt -0.84 1.60 -1.50; Pt -2.16 -0.74 -1.03; Pt 1.92 1.39 -1.37; Pt -0.74 -0.72 -3.25; Pt 3.62 -0.78 -1.02; Pt 1.97 -0.72 -3.30; Pt -3.56 1.54 -1.45; Pt 0.59 1.66 -3.80"}, "site at the step's foot": {"energy_over_the_terrace_site_eV": -1.097, "nearest_neighbours_A": "2 Pt at 2.44, 2 Pt at 2.55, 1 Pt at 2.69", "distance_beyond_the_edge's_row_A": 2.26, "height_over_the_edge's_row_A": -0.12, "most_displaced_atom_of_the_slab": "Pt, by 0.17 Å", "adatom's_Bader_charge_e": 0.77, "adatom's_Hirshfeld_moment_muB": 3.44, "cell's_moment_muB": 4.68, "change_in_the_work_function_eV": -0.25, "atoms_around_the_adatom_A": "Fe 0.00 0.00 0.00; Pt -1.47 -0.08 -1.95; Pt 1.47 -0.08 -1.95; Pt -1.39 2.12 -0.28; Pt 1.39 2.12 -0.28; Pt 0.00 -2.32 -1.36; Pt 0.00 2.29 -2.59; Pt -2.79 -2.39 -1.51; Pt 2.79 -2.39 -1.51"}, "saddle along the step's foot": {"energy_over_the_terrace_site_eV": -0.235, "nearest_neighbours_A": "1 Pt at 2.33, 1 Pt at 2.54, 1 Pt at 2.60, 1 Pt at 2.71", "distance_beyond_the_edge's_row_A": 2.99, "height_over_the_edge's_row_A": -0.2, "most_displaced_atom_of_the_slab": "Pt, by 0.29 Å", "adatom's_Bader_charge_e": 0.78, "adatom's_Hirshfeld_moment_muB": 3.53, "cell's_moment_muB": 4.79, "change_in_the_work_function_eV": -0.32, "adatom's_rough_share_of_the_motion_along_the_path": 0.92, "atoms_around_the_adatom_A": "Fe 0.00 0.00 0.00; Pt 0.09 0.70 -2.22; Pt -1.32 -1.63 -1.43; Pt 1.45 -1.62 -1.42; Pt 0.07 2.69 -0.35; Pt -2.72 0.65 -1.93; Pt 2.88 0.65 -1.94; Pt -2.70 2.87 -0.37; Pt 2.85 2.87 -0.38; Pt 0.08 -3.97 -1.14"}}, "clean_surface": {"work_function_eV": {"PBEsol": 5.7, "r²SCAN+rVV10": 5.69, "RPBE": 5.43}, "largest_Hirshfeld_moment_of_an_atom_muB": {"PBEsol": 0.0, "r²SCAN+rVV10": 0.25, "RPBE": 0.0}}, "free_atom": {"moment_muB": {"PBEsol": 4.0, "r²SCAN+rVV10": 4.0, "RPBE": 4.0}}, "notes_on_the_results": {"doubts": ["The clean slab is magnetic in r²SCAN+rVV10 (up to 0.25 μB on an atom), but not in PBEsol and RPBE. That magnetism may be an error of the functional, which its values then carry."]}, "run_times": ["r²SCAN+rVV10 relaxation of a bulk metal in the DFT code (1 atoms): 10 s on 8 vCPUs (AMD EPYC).", "r²SCAN+rVV10 relaxation of a clean slab (80 atoms): 2,640 s on 16 vCPUs (AMD EPYC).", "PBEsol relaxation of a bulk metal in the DFT code (1 atoms): 7 s on 8 vCPUs (AMD EPYC).", "PBEsol relaxation of a clean slab, 2 runs (80 atoms): 131 to 319 s each on 16 vCPUs (AMD EPYC).", "search for sites and paths on the learned potential PET-OMat-S v1.0.0 (81 atoms): 242 s on 8 vCPUs (AMD EPYC).", "PBEsol single points that steer the search in the DFT code, 9 runs (81 atoms): 17 to 33 s each on one H100.", "search for sites and paths on the learned potential PET-OMat-S v1.0.0, corrected to the DFT points so far, 5 runs (81 atoms): 180 to 389 s each on 8 vCPUs (AMD EPYC, Intel Xeon).", "PBEsol points that settle a minimum, and its search for lower states, in the DFT code, 4 runs (81 atoms): 33 to 40 s each on one H100.", "PBEsol points that settle a saddle, and its search for lower states, in the DFT code, 5 runs (81 atoms): 40 to 89 s each on one H100.", "PBEsol single point of a clean slab, with the search for lower states, in the DFT code (80 atoms): 296 s on 16 vCPUs (AMD EPYC).", "PBEsol states of a free atom in the DFT code (1 atoms): 20 s on 8 vCPUs (AMD EPYC).", "PBEsol single points for the adatom's vibrations in the DFT code, 6 runs (81 atoms): 32 to 56 s each on one H100.", "r²SCAN+rVV10 single point of a clean slab, with the search for lower states, in the DFT code (80 atoms): 978 s on 16 vCPUs (AMD EPYC).", "r²SCAN+rVV10 states of a free atom in the DFT code (1 atoms): 213 s on 8 vCPUs (AMD EPYC).", "r²SCAN+rVV10 points that settle a minimum, and its search for lower states, in the DFT code, 4 runs (81 atoms): 65 to 102 s each on one H100.", "r²SCAN+rVV10 points that settle a saddle, and its search for lower states, in the DFT code, 4 runs (81 atoms): 82 to 155 s each on one H100.", "RPBE relaxation of a bulk metal in the DFT code (1 atoms): 8 s on 8 vCPUs (AMD EPYC).", "RPBE relaxation of a clean slab, 2 runs (80 atoms): 104 to 449 s each on 16 vCPUs (AMD EPYC).", "RPBE single point of a clean slab, with the search for lower states, in the DFT code (80 atoms): 444 s on 16 vCPUs (AMD EPYC).", "RPBE states of a free atom in the DFT code (1 atoms): 76 s on 8 vCPUs (AMD EPYC).", "RPBE points that settle a minimum, and its search for lower states, in the DFT code, 4 runs (81 atoms): 32 to 55 s each on one H100.", "RPBE points that settle a saddle, and its search for lower states, in the DFT code, 4 runs (81 atoms): 36 to 74 s each on one H100."]}